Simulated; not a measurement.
{"formula": "CuAlGeTe4", "space_group": "I-4", "property": "Seebeck coefficient against doping and temperature", "of": {"carriers": "electrons"}, "method": {"name": "Boltzmann equation at a constant relaxation time, on r²SCAN's bands with spin–orbit coupling and without rVV10", "program": "The DFT code and BoltzTraP2 26.3.1", "known_error": "In our tests on 18 doped crystals with gaps under 1 eV in r²SCAN, it missed 76 measured coefficients by 24 μV/K in the median, and nine in ten by under 100."}, "notes": ["BoltzTraP2 interpolated the bands from 183 k-points that symmetry leaves distinct, and misses further points near the edges by about 1 meV.", "Each mass is that of one parabolic band with as many electrons and the same conductivity or Seebeck coefficient. Those are of the electrons alone, and count the undoped crystal's own among them.", "The values without an axis are for grains of all orientations side by side.", "While one sign of carrier conducts, the coefficient depends on how the relaxation time changes with energy, and not on its length. The second set of values has scattering in proportion to the density of states, which in doped crystals missed measurements by more, nearly always falling short, and sometimes had the wrong sign.", "Doping only moves the Fermi level in the static crystal's bands, which is crude at 10²¹ per cm³. Phonon drag and polarons are left out, and whether the crystal can be so doped or so heated isn't calculated.", "The remaining notes are on the crystal's structure and ground state.", "r²SCAN+rVV10 puts Cu's and Ag's filled d levels too high, so such a compound's gap is typically 0.6 to 1.1 eV too narrow, and can close.", "With spin–orbit coupling a gap in r²SCAN+rVV10 is usually too narrow, so it needn't be nearer the real one than the gap without."], "caution": "Some of these results are doubtful; see the notes after them.", "values": {"net_doping_per_cm3": [1e+18, 1e+19, 1e+20, 1e+21], "seebeck_coefficient_microvolt_per_K": {"300 K": [-317, -195, -62, -37], "600 K": [-21, -184, -124, -70], "900 K": [13, -49, -168, -94]}, "seebeck_coefficient_with_scattering_by_density_of_states_microvolt_per_K": {"300 K": [-234, -146, -27, 9], "600 K": [-49, -141, -60, 12], "900 K": [-55, -80, -84, 7]}, "seebeck_coefficient_by_axis_microvolt_per_K": {"a": {"300 K": [-296, -196, -63, -40], "600 K": [22, -164, -126, -77], "900 K": [45, -19, -170, -103]}, "c": {"300 K": [-345, -194, -61, -31], "600 K": [-99, -213, -121, -58], "900 K": [-46, -100, -165, -79]}}, "conductivity_over_relaxation_time_1e18_per_ohm_m_s": {"300 K": [0.071, 0.61, 5.2, 32], "600 K": [0.49, 0.73, 4.8, 31], "900 K": [1.6, 1.7, 4.6, 29]}, "conductivity_over_relaxation_time_by_axis_1e18_per_ohm_m_s": {"a": {"300 K": [0.062, 0.52, 4.5, 30], "600 K": [0.47, 0.65, 4.2, 29], "900 K": [1.6, 1.6, 4.0, 28]}, "c": {"300 K": [0.089, 0.79, 6.6, 37], "600 K": [0.53, 0.89, 6.1, 35], "900 K": [1.7, 1.9, 5.6, 32]}}, "undoped_seebeck_coefficient_microvolt_per_K": {"300 K": 28, "600 K": 10, "900 K": 20}, "undoped_seebeck_coefficient_with_scattering_by_density_of_states_microvolt_per_K": {"300 K": 102, "600 K": -31, "900 K": -52}, "undoped_seebeck_coefficient_by_axis_microvolt_per_K": {"a": {"300 K": 100, "600 K": 54, "900 K": 52}, "c": {"300 K": -129, "600 K": -71, "900 K": -40}}, "undoped_conductivity_over_relaxation_time_1e18_per_ohm_m_s": {"300 K": 0.036, "600 K": 0.48, "900 K": 1.6}, "undoped_conductivity_over_relaxation_time_by_axis_1e18_per_ohm_m_s": {"a": {"300 K": 0.037, "600 K": 0.47, "900 K": 1.6}, "c": {"300 K": 0.033, "600 K": 0.51, "900 K": 1.7}}, "undoped_carriers_of_each_sign_per_cm3": {"300 K": 2.5e+17, "600 K": 4.5e+18, "900 K": 1.8e+19}, "fermi_level_above_the_conduction_band_bottom_eV": {"300 K": [-0.05, 0.02, 0.16, 0.47], "600 K": [-0.07, -0.03, 0.14, 0.45], "900 K": [-0.06, -0.04, 0.1, 0.43]}, "conductivity_mass_in_electron_masses": {"300 K": [0.45, 0.46, 0.54, 0.87], "600 K": [0.51, 0.51, 0.58, 0.9], "900 K": [0.59, 0.59, 0.64, 0.96]}, "seebeck_mass_in_electron_masses": {"300 K": [0.43, 0.43, 0.46, 1.2], "600 K": [0.46, 0.46, 0.51, 1.2], "900 K": [0.54, 0.54, 0.6, 1.1]}, "highest_power_factor_over_relaxation_time_1e10_W_per_m_K2_s": {"300 K": 4.4, "600 K": 15, "900 K": 26}, "doping_at_that_power_factor_per_cm3": {"300 K": 1e+21, "600 K": 1e+21, "900 K": 1e+21}, "seebeck_coefficient_at_that_power_factor_microvolt_per_K": {"300 K": -37, "600 K": -70, "900 K": -94}, "with_a_coefficient_of_at_least_100_microvolt_per_K": {"highest_power_factor_over_relaxation_time_1e10_W_per_m_K2_s": {"300 K": 2.6, "600 K": 7.9, "900 K": 26}, "doping_at_that_power_factor_per_cm3": {"300 K": 2e+19, "600 K": 2e+20, "900 K": 8e+20}, "seebeck_coefficient_at_that_power_factor_microvolt_per_K": {"300 K": -136, "600 K": -100, "900 K": -100}}, "gap_of_these_bands_eV": 0.16}, "structure": {"cell": {"a": 5.917, "c": 11.634}, "sites": [["Cu", "2a", 0, 0, 0], ["Al", "2c", 0, 0.5, 0.25], ["Ge", "2b", 0, 0, 0.5], ["Te", "8g", 0.2287, 0.2659, 0.8679]], "relaxed_in": "r²SCAN+rVV10", "starting_structure": "a calculated one, made by putting other elements into a structure from the Materials Project or the Crystallography Open Database and relaxing it with the learned potential PET-OMat"}, "ground_state": {"method": "r²SCAN+rVV10", "program": "dft", "energy_above_hull_meV_per_atom": 0, "magnetic_order": "none"}, "notes_on_the_results": {"notes": ["The undoped crystal's own electrons and holes change the coefficient by 10 μV/K or more up to 10¹⁸ per cm³ at 300 K, up to 10¹⁹ at 600 K and up to 10²⁰ at 900 K, and the second set's often at heavier doping and lower temperature too. Those values, of which some even have their sign reversed, hang on the gap, and on giving electrons and holes the same relaxation time. r²SCAN usually makes a gap too narrow. HSE06 gives these bands a gap of 0.56 eV.", "The bands have a gap of 0.16 eV, against a gap of 0.36 eV without spin–orbit coupling.", "Within 0.3 eV of their bottom, the conduction bands have minima at the zone-boundary point k = (0, 0, 1) (one valley) and at the zone-boundary point k = (0.5, 0.5, 0) (2 valleys, in one spin–orbit branch, 0.29 eV higher). Here k is in the reciprocal axes of the conventional cell. Valleys with a barrier of under 15 meV between them count as one. Where the coupling parts the spins, a valley that is named for a point may lie beside it.", "The undoped values hang on the gap, and the coefficient above all on the assumption that electrons and holes have the same relaxation time. At 600 and 900 K the two sets disagree even in its sign, so the bands alone don't settle it.", "The highest power factor is sought among the dopings of 10¹⁷ to 10²¹ per cm³ that give the coefficient the carriers' own sign, and leave the Fermi level within 0.5 eV of the gap. At 300, 600 and 900 K it is still rising at one of those limits. At 300, 600 and 900 K its coefficient is under 100 μV/K in size, so the carriers' own conduction of heat would leave a poor thermoelectric."]}, "run_times": {"this_property": ["r²SCAN single point, 2 runs (7 atoms): 5 s (4×4×4 k-mesh) and 15 s (200 k-points) on 4 vCPUs.", "r²SCAN single point with band energies, 2 runs (7 atoms, 128 k-points): 8 s (bands at 6 k-points) and 31 s (bands at 97 k-points) on 4 vCPUs (Intel Xeon 6975P-C).", "r²SCAN+SOC single point with band energies (7 atoms, 5×5×5 k-mesh, bands at 34 k-points): 80 s on 4 vCPUs (Intel Xeon Platinum 8488C).", "r²SCAN+SOC single point with band energies, 3 runs (7 atoms, 5×5×5 k-mesh): from 16 s (bands at 3 k-points) to 48 s (bands at 110 k-points) on 16 vCPUs, summing to 81 s.", "BoltzTraP2, band interpolation and Boltzmann transport (7 atoms, 8 bands, 183 irreducible k-points): 11 s on 4 vCPUs (AMD EPYC).", "BoltzTraP2, band interpolation and search for valleys (7 atoms, 8 bands, 183 irreducible k-points): 10 s on 4 vCPUs (Intel Xeon).", "Together these used 32 vCPU-minutes."]}}